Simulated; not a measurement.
{"film": "amorphous In–Zn oxide (In:Zn = 5:1)", "defect": "one added H", "method": "Plane-wave PAW DFT in VASP 6.6.1, with the potentials In_d, Ga_d_GW, Zn, O and H, at 450 eV, in a periodic amorphous cell of about 72 metal atoms, made self-consistent at the one k-point (¼, ¼, ¼). Each run begins with a rough one in PBEsol, which in a charged cell gives a BRMIX warning, as it starts from neutral atoms. Every run is a single point at a structure that r²SCAN relaxed in our DFT code, in a cell that a learned potential had quenched. A defect's structure is a minimum from a search about one site. It needn't be the lowest there, nor its charge the stable one. The cell has one defect for about 100 O, and a uniform background cancels any charge. Its O are matched to the perfect film's by the least movement, which also names any vacant site, and a distance from the defect is from the nearest of that site and its H. r²SCAN and LAK are meta-GGAs, and HSE06 is a screened hybrid. A shift is a core electron's binding energy, as XPS sees it, less its element's mean in the perfect cell. An initial-state shift has no hole, and is that of the depth of r²SCAN's 1s level, for the metals too. A shift with the hole comes from the cost in total energy of taking an electron from one atom's O 1s, In 3d, Ga 2p or Zn 2p shell and out of the cell, while the valence electrons relax, without spin, and the atoms and the other core electrons are held. That cost less the 1s level's depth is set against its mean over eight O, or two atoms of that metal, drawn at random from the perfect cell, and the difference is added to the initial-state shift. A defect's cell is aligned with the perfect one on the levels of the half of the atoms that lie furthest from the defect. The atoms described are any hydroxyl's O, the nearest metal to any H on metal and, where electrons are trapped, the nearby metal or pair of metals whose spheres gain most s electrons in r²SCAN. Beside an H, those must also match the metals that hold the electrons in our DFT code. If that leaves no O or no metal, the most changed one is added, which is that within 4 Å whose 1s level the defect moves most, up or down. In, Ga and Zn count as bonded to O within 2.65, 2.35 and 2.5 Å, and to H within 2.45, 2.2 and 2.25, and H to O within 1.3.", "film's_making": "The film is modelled by 7 cubic, periodic and stoichiometric cells of 174 atoms, with no surface and no hydrogen of their own. A learned potential cooled each from a melt, at 30 K/ps from 1,900 to 700 K, at no pressure. Most compositions were cooled more slowly, but those like this one then tend to crystallise. 1 more of this film's cells was dropped for beginning to crystallise. r²SCAN relaxed the cells to zero pressure, though a cube keeps a shear stress of about 1 GPa, and aged them: it put a vacancy (neutral, and +2) or a proton at each O, or a hydride beside each metal atom, relaxed, undid that and relaxed again, and kept any form that was over 0.04 eV lower with no O–O or metal–metal bond. A wider search can still find lower ones. A sputtered or ALD film isn't made so, and its structure may differ.", "known_errors": "An initial-state shift can have the wrong sign beside a defect: in our first 450 or so defects, r²SCAN's hole added 0.4 to 1.0 eV at a hydroxyl, and took 0.3 to 1.0 eV from a metal with trapped electrons, 0.2 ± 0.1 from a hydride's metal and 0.1 ± 0.2 from an O beside a vacancy. Beside a charged defect that was alone, with no free carriers, the shifts would be roughly 0.2 eV higher for each positive charge and lower for each negative one, which can be 100% of them, and that isn't added. The few drawn atoms leave the zero of the shifts with a hole unsure by about 0.04 eV, or 8% of a shift of 0.5 eV. In five defects' cells, a cutoff of 600 eV or four k-points moved r²SCAN's shifts by at most 0.01 eV, or 2% of their mean size. Between gases, such shifts were within about 5% of those of PySCF with all electrons, though each metal had only two or three gases. No larger cell was tried, and no second code has repeated a film.", "lab_check": "Against hydroxyls' measured O 1s shifts in eight crystalline hydroxides and oxyhydroxides, r²SCAN's were 14% (0.16 eV) off on average, mostly too small, which passes our bar of 25%. LAK's and HSE06's were 12% off. In amorphous InGaZnO₄, ZnGa₂O₄ and ZnAl₂O₄, seven separations of O 1s from a metal's line, less the same in that metal's own oxide, were 92% (0.23 eV) off in r²SCAN, which misses that bar, though the sources themselves scatter by 0.1 to 0.3 eV. The shifts of metal–metal bonds in GaSe and InSe had the right sign and were 33% too small, but are too few for a test. No shift at a vacancy or a hydride was checked.", "series": "XPS shifts: added H atoms in amorphous In–Zn oxide (In:Zn = 5:1)", "cell": {"name": "cell 1, site 140", "atoms_with_no_defect": "In60 Zn12 O102", "side_Å": 13.3, "film's_density_g/cm³": 6.63}, "charge": "+1", "hydrogen_is": "a hydroxyl", "atoms_within_4_Å_of_the_defect_or_described_below,_by_their_numbers_in_this_cell,_xyz_in_Å": "H 174: 0.00 0.00 0.00; O 153: -0.59 -0.08 0.80; O 164: 1.18 0.19 -1.26; In 5: -2.00 1.60 0.61; In 37: 0.82 0.03 2.52; O 93: 2.12 -1.10 1.18; In 40: -2.05 -1.76 0.25; O 167: -1.57 1.72 -1.53; In 29: 2.74 0.64 -0.02; O 113: -1.47 -1.59 -1.83; In 27: 0.57 -1.38 -2.57; In 34: 0.62 1.91 -2.40; O 98: -0.51 2.98 1.27; O 135: -0.39 -3.14 0.89; O 140: 2.23 1.73 1.77; O 105: -3.45 -0.11 0.26; In 46: 1.77 -2.97 0.34; O 92: -0.14 0.41 -3.69; O 159: 1.28 -3.22 -1.73; O 107: -0.28 -1.40 3.60; In 19: -2.29 0.38 -3.17; O 118: -2.74 1.08 2.64; O 127: 1.53 3.45 -1.18", "atoms": [{"line": "O 1s of atom 153", "is": "a hydroxyl's O", "neighbours_(and_how_many_O_each_metal_has)": "In at 2.20 Å (6 O), In at 2.23 Å (6 O), In at 2.29 Å (6 O); H at 0.995 Å", "from_the_defect_Å": 1.0, "in_the_perfect_film": "In at 2.09 Å (6 O), In at 2.09 Å (6 O), In at 2.13 Å (6 O)", "moved_from_there_Å": 0.11, "initial-state_shift_in_r²SCAN_eV": 1.25, "of_which_the_change_from_the_perfect_film_eV": 1.75, "shift_with_the_hole_eV": {"r²SCAN": 1.92, "LAK": 2.06, "HSE06": 1.93}}, {"line": "In 3d of atom 40", "is": "the most changed metal within 4 Å", "neighbours": "O at 2.14, 2.16, 2.17, 2.25, 2.25 and 2.29 Å; nearest metal In at 3.08 Å", "from_the_defect_Å": 2.72, "in_the_perfect_film": "O at 2.13, 2.17, 2.18, 2.22, 2.23 and 2.31 Å; nearest metal Zn at 3.11 Å", "moved_from_there_Å": 0.16, "initial-state_shift_in_r²SCAN_eV": 0.35, "of_which_the_change_from_the_perfect_film_eV": 0.33, "shift_with_the_hole_eV": {"r²SCAN": 0.36, "LAK": 0.37, "HSE06": 0.37}}], "other_atoms_within_4_Å": {"columns": "the atom (and its neighbours), its distance from the defect in Å, its initial-state shift in r²SCAN, and the change in that from the perfect film, in eV", "rows": ["O 164 (In3) 1.74 0.66 0.50", "In 5 (6 O) 2.63 -0.09 0.31", "In 37 (6 O) 2.65 0.33 0.31", "O 93 (In4) 2.66 0.70 0.09", "O 167 (In4) 2.79 0.22 0.10", "In 29 (5 O) 2.82 0.48 0.23", "O 113 (In4) 2.84 0.48 0.08", "In 27 (5 O) 2.97 0.44 0.17", "In 34 (6 O) 3.13 0.17 0.17", "O 98 (In3) 3.28 0.03 0.09", "O 135 (In4) 3.28 0.42 -0.03", "O 140 (In3Zn) 3.33 0.30 0.11", "O 105 (In2Zn2) 3.46 0.45 0.24", "In 46 (5 O) 3.48 0.53 -0.05", "O 92 (In4) 3.72 0.11 0.16", "O 159 (In4) 3.87 0.64 0.00", "O 107 (In3) 3.87 -0.04 0.11", "In 19 (6 O) 3.93 0.10 0.06", "O 118 (In2Zn2) 3.95 -0.03 0.04", "O 127 (In5) 3.96 0.05 0.04"]}, "initial-state_shifts_in_r²SCAN_of_the_cell's_101_O_other_than_a_hydroxyl's": {"mean_change_from_the_perfect_film_of_the_13_within_4_Å_eV": 0.12, "greatest_eV": {"here": 0.79, "at_the_same_sites_in_the_perfect_film": 0.69}, "number_over_+0.8_eV": {"here": 0, "at_the_same_sites_in_the_perfect_film": 0}}, "rough_addition_to_the_shifts_beside_the_defect_if_it_were_alone,_with_no_background_or_free_carriers,_as_a_point_charge_in_the_film's_calculated_static_permittivity_eV": 0.16, "mean_seconds_for_one_hole_on_16_vCPUs,_with_the_last_two_starting_from_r²SCAN's_orbitals": {"the start in PBEsol": 208, "r²SCAN": 306, "LAK": 530, "HSE06": 2342}, "run_times": ["r²SCAN ground state, with core levels and field gradients, in VASP, 2 runs (174 to 175 atoms): 613 to 740 s each on 16 vCPUs (AMD EPYC).", "single points with a core hole in r²SCAN, then LAK, then HSE06, in VASP, 2 runs (175 atoms): 2,987 to 3,787 s each on 16 vCPUs (AMD EPYC, Intel Xeon).", "LAK ground state, with core levels and field gradients, in VASP (175 atoms): 927 s on 16 vCPUs (Intel Xeon).", "HSE06 ground state, with core levels and field gradients, in VASP (175 atoms): 3,347 s on 16 vCPUs (AMD EPYC)."]}